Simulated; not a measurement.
{"formula": "La21Mn8Sn7C12", "space_group": "Fm-3m", "property": "magnetic ordering temperature, exchange couplings and magnons", "method": {"name": "r²SCAN linear response, with a classical Monte Carlo", "program": "The DFT code and UppASD 6.0.2"}, "notes": ["These values belong to the calculated collinear order, which may well not be the real one, and another order would have others.", "The spins are turned slightly, with all the electrons free to relax, and the energy is mapped on E = −Σ J e·e over pairs of unit vectors, so a positive J favours parallel spins.", "The response is on a k-mesh of 125 points, with 492 empty bands and a smearing of 0.1 eV.", "The Curie–Weiss temperature is much rougher than an ordering temperature, and can have the wrong sign where couplings compete.", "A coupling's neighbours are the number of such pairs that an atom of its first site has, on average.", "The values leave out spin–orbit coupling.", "The remaining notes are on the crystal's structure and ground state.", "r²SCAN can give a metal moments that are too large, or that the real one lacks, and can choose the wrong order."], "caution": "Some of these results are doubtful; see the notes after them.", "values": {"neel_temperature_K": 232, "mean_field_temperature_K": 459, "curie_weiss_temperature_K": 205, "model_keeps_the_order": true, "magnon_bandwidth_meV": 134, "fastest_magnon_speed_km_per_s": 18, "mean_spins_with_what_they_induce_μB": {"Mn": 2.25}, "chief_couplings": [{"pair": "Mn–Mn", "distance_Å": 2.73, "neighbours": 3, "spins": "parallel", "J_meV": 29.3}, {"pair": "Mn–Mn", "distance_Å": 6.39, "neighbours": 3, "spins": "opposed", "J_meV": 3.8}, {"pair": "Mn–Mn", "distance_Å": 6.95, "neighbours": 3, "spins": "opposed", "J_meV": -15.6}, {"pair": "Mn–Mn", "distance_Å": 10.61, "neighbours": 3, "spins": "opposed", "J_meV": 2.4}, {"pair": "Mn–Mn", "distance_Å": 10.67, "neighbours": 12, "spins": "parallel", "J_meV": -1.2}]}, "structure": {"cell": {"a": 16.646}, "sites": [["La", "4a", 0, 0, 0], ["La", "32f", 0.1336, 0.1336, 0.1336], ["La", "48i", 0.5, 0.1678, 0.1678], ["Mn", "32f", 0.308, 0.308, 0.308], ["Sn", "4b", 0.5, 0.5, 0.5], ["Sn", "24e", 0.2092, 0, 0], ["C", "48g", 0.1109, 0.25, 0.25]], "relaxed_in": "r²SCAN", "starting_structure": "a measured one from the Crystallography Open Database"}, "ground_state": {"method": "r²SCAN", "program": "dft", "energy_above_hull_meV_per_atom": 0, "magnetic_order": "antiferromagnetic", "kind_of_order_is_decided_in_this_method": false}, "notes_on_the_results": {"notes": ["With all its spins parallel, the crystal lies 13 meV per spin above this order in r²SCAN, which is far less than in the model. So its spins don't follow the model, and none of these values can be relied on.", "In this calculation it is a metal. The moment on C (0.14 μB) counts as induced, and not as a spin.", "All of one atom's couplings add up to: Mn +119 meV. In such a sum each counts as positive where it favours this order. The model fades them out between 7 and 14 Å, and each sum is of the faded ones, though the chief couplings are given whole. In the model, parallel spins lie 33 meV per spin above this order, with the structure held.", "In the model this order is stable against every small turn, so no spiral, canting or other order lies lower.", "The magnons are from linear spin-wave theory without anisotropy. The higher magnons would be broadened by the electrons' spin flips.", "The remaining notes are on the crystal's structure and ground state.", "The magnetic order is undecided, since the lowest states are too close to rank with confidence.", "Against the structure on which the magnetic orders were first compared, the lowest one's relaxation shifts atoms by up to 0.06 Å."]}, "run_times": {"this_property": ["r²SCAN single point (48 atoms, 16 k-points, spin-polarised, light settings): 21 s on 16 vCPUs (AMD EPYC).", "r²SCAN single point with exchange couplings (48 atoms, 5×5×5 k-mesh, spin-polarised): 1.7 h on 32 vCPUs (Intel Xeon).", "UppASD, classical Heisenberg Monte Carlo temperature scan with the model's ground state and spin waves (8 spins and 352 couplings per cell, supercells of some thousands of spins): 23 s on 16 vCPUs (Intel Xeon).", "Together these used 55 vCPU-hours."]}}